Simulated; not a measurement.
{"formula": "TlInS2", "space_group": "P6_3/mmc", "property": "Seebeck coefficient against doping and temperature", "of": {"carriers": "holes"}, "method": {"name": "Boltzmann equation at a constant relaxation time, on r²SCAN's bands with spin–orbit coupling", "program": "The DFT code and BoltzTraP2 26.3.1", "known_error": "In our tests on 18 doped crystals with gaps under 1 eV in r²SCAN, it missed 76 measured coefficients by 24 μV/K in the median, and nine in ten by under 100. Our checks add no k-points between the lines that a note describes, so a value can occasionally be off by several times what they show, above all where many bands cross near an edge, as in a supercell."}, "notes": ["The undoped values hang on the gap, and the coefficient above all on the assumption that electrons and holes have the same relaxation time. At 300 K they hold only for a perfect crystal, since a real one's defects can outnumber so few carriers.", "Each mass is that of one parabolic band with as many holes and the same conductivity or Seebeck coefficient. Those are of the holes alone, and count the undoped crystal's own among them.", "The values without an axis are for grains of all orientations side by side.", "While one sign of carrier conducts, the coefficient depends on how the relaxation time changes with energy, and not on its length. The second set of values has scattering in proportion to the density of states, which in doped crystals missed measurements by more, nearly always falling short, and sometimes had the wrong sign.", "Doping only moves the Fermi level in the static crystal's bands, which is crude at 10²¹ per cm³. Phonon drag and polarons are left out, and whether the crystal can be so doped or so heated isn't calculated.", "The remaining notes are on the crystal's structure and ground state.", "The measured crystal that matches it was made under high pressure, and may be only metastable at normal pressure.", "With spin–orbit coupling a gap in r²SCAN is usually too narrow, so it needn't be nearer the real one than the gap without."], "caution": "Some of these results are doubtful; see the notes after them.", "values": {"net_doping_per_cm3": [1e+18, 1e+19, 1e+20, 1e+21], "seebeck_coefficient_microvolt_per_K": {"300 K": [478, 281, 102, 26], "600 K": [452, 358, 171, 56], "900 K": [24, 323, 219, 90]}, "seebeck_coefficient_with_scattering_by_density_of_states_microvolt_per_K": {"300 K": [450, 254, null, -1], "600 K": [330, 323, 136, 1], "900 K": [-130, 218, 172, 15]}, "seebeck_coefficient_by_axis_microvolt_per_K": {"a": {"300 K": [516, 319, 134, 34], "600 K": [257, 398, 210, 77], "900 K": [-243, 210, 263, 122]}, "c": {"300 K": [472, 275, 96, 22], "600 K": [506, 349, 160, 45], "900 K": [266, 364, 205, 71]}}, "conductivity_over_relaxation_time_1e18_per_ohm_m_s": {"300 K": [0.068, 0.68, 6.1, 38], "600 K": [0.069, 0.59, 5.6, 38], "900 K": [0.34, 0.62, 5.1, 37]}, "conductivity_over_relaxation_time_by_axis_1e18_per_ohm_m_s": {"a": {"300 K": [0.013, 0.13, 1.6, 21], "600 K": [0.023, 0.16, 1.7, 21], "900 K": [0.25, 0.25, 1.8, 21]}, "c": {"300 K": [0.18, 1.8, 15, 72], "600 K": [0.16, 1.5, 13, 73], "900 K": [0.54, 1.4, 12, 70]}}, "undoped_seebeck_coefficient_microvolt_per_K": {"300 K": null, "600 K": -53, "900 K": -48}, "undoped_seebeck_coefficient_with_scattering_by_density_of_states_microvolt_per_K": {"300 K": -482, "600 K": -252, "900 K": -181}, "undoped_seebeck_coefficient_by_axis_microvolt_per_K": {"a": {"300 K": -764, "600 K": -407, "900 K": -290}, "c": {"300 K": 493, "600 K": 275, "900 K": 214}}, "undoped_conductivity_over_relaxation_time_1e18_per_ohm_m_s": {"300 K": 8.7e-05, "600 K": 0.037, "900 K": 0.35}, "undoped_conductivity_over_relaxation_time_by_axis_1e18_per_ohm_m_s": {"a": {"300 K": 5.7e-05, "600 K": 0.027, "900 K": 0.27}, "c": {"300 K": 0.00015, "600 K": 0.058, "900 K": 0.5}}, "undoped_carriers_of_each_sign_per_cm3": {"300 K": 580000000000000.0, "600 K": 2.7e+17, "900 K": 2.8e+18}, "fermi_level_below_the_valence_band_top_eV": {"300 K": [-0.09, -0.02, 0.07, 0.36], "600 K": [-0.22, -0.1, 0.04, 0.35], "900 K": [-0.29, -0.19, 0.0, 0.33]}, "conductivity_mass_in_electron_masses": {"300 K": [0.41, 0.42, 0.46, 0.74], "600 K": [0.47, 0.48, 0.51, 0.74], "900 K": [0.53, 0.53, 0.56, 0.76]}, "seebeck_mass_in_electron_masses": {"300 K": [0.89, 0.87, 0.8, 0.86], "600 K": [0.82, 0.81, 0.8, 0.96], "900 K": [0.82, 0.82, 0.82, 1.1]}, "highest_power_factor_over_relaxation_time_1e10_W_per_m_K2_s": {"300 K": 7.3, "600 K": 16, "900 K": 30}, "doping_at_that_power_factor_per_cm3": {"300 K": 4e+19, "600 K": 1e+20, "900 K": 1e+21}, "seebeck_coefficient_at_that_power_factor_microvolt_per_K": {"300 K": 162, "600 K": 157, "900 K": 90}, "with_a_coefficient_of_at_least_100_microvolt_per_K": {"highest_power_factor_over_relaxation_time_1e10_W_per_m_K2_s": {"900 K": 28}, "doping_at_that_power_factor_per_cm3": {"900 K": 3e+20}, "seebeck_coefficient_at_that_power_factor_microvolt_per_K": {"900 K": 143}}, "gap_of_these_bands_eV": 0.53}, "structure": {"cell": {"a": 3.862, "c": 14.964}, "sites": [["Tl", "2c", "1/3", "2/3", 0.25], ["In", "2a", 0, 0, 0], ["S", "4f", "1/3", "2/3", 0.5961]], "relaxed_in": "r²SCAN", "starting_structure": "a measured one from the Crystallography Open Database"}, "ground_state": {"method": "r²SCAN", "program": "dft", "energy_above_hull_meV_per_atom": 0, "magnetic_order": "none"}, "notes_on_the_results": {"notes": ["The undoped crystal's own electrons and holes change the coefficient by 10 μV/K or more up to 10¹⁸ per cm³ at 600 K and up to 10¹⁹ at 900 K, and the second set's often at heavier doping and lower temperature too. Those values hang on the gap, and on giving electrons and holes the same relaxation time. r²SCAN usually makes a gap too narrow. HSE06 gives these bands a gap of 0.82 eV.", "The bands have a gap of 0.53 eV, against a gap of 0.67 eV without spin–orbit coupling.", "The sums count the calculated bands' states within 1.2 eV of the band edges, with BoltzTraP2's limit on the Fermi function's argument (fd._FD_XMAX) set to 60. For the second set, our script finds the mean squared velocity at each energy in bins of 0.005 meV, on up to eight randomly shifted k-meshes.", "BoltzTraP2 interpolated the bands from 233 k-points that symmetry leaves distinct, and misses further points near the edges by about 1 meV. The crystal's lattice planes lie up to 15.0 Å apart, so each k-point near a band edge was put on a line of 12 across the zone, at right angles to those planes. As a check, the sums were repeated with lines of half as many, and with a Fourier series that is smoother from one line to the next, each time with other random shifts. That changes the given tables of Seebeck coefficients and conductivities by 4% or less, with a coefficient's size taken as at least 86 μV/K and at most 500. Any that it changes by over 5%, or doesn't give, is null, as is an axis's coefficient wherever its conductivity is. So is any mass or power factor that rests on one, or itself changes by over 10%, or whose best doping isn't settled.", "The highest power factor is sought among the dopings of 10¹⁷ to 10²¹ per cm³ that give the coefficient the carriers' own sign, and leave the Fermi level within 0.5 eV of the gap. At 900 K it is still rising at one of those limits. At 900 K its coefficient is under 100 μV/K in size, so the carriers' own conduction of heat would leave a poor thermoelectric.", "The remaining notes are on the crystal's structure and ground state.", "Without spin–orbit coupling, a narrow gap in r²SCAN of a compound of Sb, Te, Hg or Tl can be too wide as well as too narrow."]}, "run_times": {"this_property": ["r²SCAN+SOC single point with band energies, 3 runs (8 atoms, 128 k-points): from 5 s (bands at 28 k-points) to 7 s (bands at 69 k-points) on 16 vCPUs (AMD EPYC), summing to 18 s.", "r²SCAN+SOC single point with band energies (8 atoms, 128 k-points, bands at 152 k-points): 2.3 min on 4 vCPUs (Intel Xeon).", "BoltzTraP2, band interpolation and Boltzmann transport, 3 runs (8 atoms, 7 bands): from 7 s to 9 s (both of those: 233 irreducible k-points) on 4 vCPUs (AMD EPYC), summing to 23 s.", "Together these used 16 vCPU-minutes."]}}